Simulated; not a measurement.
{"formula": "Cs2LiCo(CN)6", "space_group": "Fm-3m", "property": "dielectric response", "method": {"name": "r²SCAN perturbation theory, at 0 K", "program": "dft"}, "notes": ["The indices and the reflectance, at normal incidence, hold well below the gap and above the vibrations, and the polarisability is by Clausius and Mossotti's relation.", "Tensors have x along a and y in the plane of a and b, and a Born tensor is that of the atom at its site's listed position, with a row for each direction of the field.", "The listed frequencies are harmonic, at Γ and transverse, with each degenerate set given once, and a negative one is imaginary. Stability away from Γ wasn't calculated.", "The remaining notes are on the crystal's structure and ground state.", "The gap in r²SCAN is typically 20 to 30% too narrow, by our tests.", "r²SCAN puts the magnetic metals Cr, Fe and Co too low in energy beside many of their compounds, so this crystal's energy above the hull may be too high."], "caution": "Some of these results are doubtful; see the notes after them.", "values": {"static_permittivity": null, "electronic_permittivity": 2.64, "ionic_permittivity": null, "refractive_index": 1.62, "principal_refractive_indices": [1.624, 1.624, 1.624], "birefringence": 0.0, "reflectance_below_the_gap": 0.057, "electronic_polarisability_Å3_per_formula_unit": 24.1, "static_permittivity_tensor": null, "electronic_permittivity_tensor": [[2.64, 0, 0], [0, 2.64, 0], [0, 0, 2.64]], "born_charges_e": [{"site": "Cs", "mean": 1.28}, {"site": "Li", "mean": 1.46}, {"site": "Co", "mean": -0.85}, {"site": "C", "mean": 0.35, "tensor": [[0.71, 0, 0], [0, 0.16, 0], [0, 0, 0.16]]}, {"site": "N", "mean": -0.87, "tensor": [[-1.22, 0, 0], [0, -0.7, 0], [0, 0, -0.7]]}], "infrared_active_frequencies_cm-1": [44, 180, 320, 442, 588, 2189], "permittivity_that_each_adds": null, "other_optical_frequencies_cm-1": [-28, 36, 135, 197, 342, 432, 449, 465, 511, 2199, 2223], "highest_polar_longitudinal_frequency_cm-1": 2193}, "structure": {"cell": {"a": 10.463}, "sites": [["Cs", "8c", 0.25, 0.25, 0.25], ["Li", "4a", 0, 0, 0], ["Co", "4b", 0.5, 0.5, 0.5], ["C", "24e", 0.3213, 0, 0], ["N", "24e", 0.2103, 0, 0]], "relaxed_in": "r²SCAN", "starting_structure": "a calculated one from the Materials Project"}, "ground_state": {"method": "r²SCAN", "program": "dft", "energy_above_hull_meV_per_atom": 49, "magnetic_order": "none"}, "notes_on_the_results": {"notes": ["The static permittivity is too unsure to count as a result. It rests on a polar vibration so soft, at 44 cm⁻¹, that a small error in the forces would change it by more than a fifth. As calculated, the static permittivity would be 8.73.", "The lowest optical vibration's kinetic energy is 77% N and 23% C, and the highest one's 57% C and 43% N.", "The lowest vibration at Γ, at 28i cm⁻¹, is too near zero to tell whether the crystal would distort.", "The structure's symmetry forbids piezoelectricity."], "on_the_method": {"known_error": "In our tests against measurements, in r²SCAN, electronic permittivities under 5, in transition metals' compounds, were typically 10% off (4 crystals)."}}, "run_times": {"this_property": ["r²SCAN DFPT Γ-point phonons, permittivity and Born charges with their ground state (16 atoms, 3×3×3 k-mesh, further k-points of its own for the field's response): 17 s on 16 vCPUs (AMD EPYC)."]}}